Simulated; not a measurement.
{"reaction": "Si(OH)(OtBu)3 → Si(OtBu)3 + OH", "what": "Loss of OH from tris(tert-butoxy)(hydroxy)silane as a radical, in the gas", "ligands": {"OH": "hydroxo", "OtBu": "tert-butoxo"}, "about": "Each species is calculated as one uncharged molecule in vacuum, in its lowest form found, whatever its form in a real solid, liquid or vapour. Molecules are chosen to fill series, and some have never been made.", "series": ["Loss of OH from Si(OH)Z3 as a radical, in the gas"], "method": {"program": "The DFT code, in Gaussian basis sets, with all electrons and scalar relativity (X2C).", "structures": "Shapes, conformers and spins were searched with the learned potential OrbMol-v2. The lowest few of each spin were then relaxed in PBE0-D3(BJ), which also gave the harmonic vibrations. That used x2c-TZVPPall on C and H, and the energies' basis on other atoms.", "energies": "Single points on those structures, each with a search for lower electronic states, in x2c-TZVPPall (quadruple zeta from K on) with added diffuse functions, and with no counterpoise correction. Open shells are unrestricted, and so is a singlet where that lowers it. Each species has the spin that is lowest in ωB97M-V, which is the main method. ωB97M(2) is a double hybrid.", "thermal_terms": "An ideal gas at 1 bar, of rigid rotors with PBE0-D3(BJ)'s unscaled harmonic vibrations. The entropy of modes under about 100 cm⁻¹ is damped by Grimme's formula. Only one conformer counts, so entropies and free energies of floppy molecules are rough. All the methods share these terms, and the spin–orbit shift.", "charges_and_bond_orders": "Intrinsic charges and spin populations come from the DFT code's own form of intrinsic atomic orbitals, and bond orders are Wiberg–Mayer indices in similar orbitals.", "spin_orbit_coupling": "Only degenerate radicals' first-order lowering is counted, from their PBE0 orbitals, or for a free atom from the DFT code's built-in PBE atom."}, "check_against_measurements": "This reaction counts as unchecked, as the check had too few cases like it. On 36 measured main-group bond enthalpies (nearly all to H, halogens or alkyls, and none of them to Ga or In), ωB97M-V is off by a mean of 10 kJ/mol (3.1%), and passes the marks that were set beforehand.", "check_of_the_search": "Of 139 random reactions that were searched again, with 2.5 times the effort and other random starts, 0 of 263 species and 2 of 32 saddles came out over 4 kJ/mol lower. The largest fall in a barrier was 41 kJ/mol (13%). The reaction enthalpies moved by a mean of 0.1 kJ/mol (0.04%). That leaves out 1 whose repeat hadn't ended.", "products_less_reactants": {"enthalpy_at_298_K_kJ_per_mol": {"ωB97M-V": 584.2, "PBE0-D3(BJ)": 551.0, "r²SCAN-D4": 549.8, "ωB97M(2)": 577.7}, "agreement": "The 4 values agree on its sign. They span 34 kJ/mol, or 6% of ωB97M-V's.", "its_parts_kJ_per_mol": {"ωB97M-V electronic energy": 598.0, "spin–orbit shift": -0.8, "PBE0-D3(BJ) zero-point energy": -19.1, "heating to 298 K": 6.1}, "PBE0-D3(BJ)_entropy_at_298_K_J_per_mol_K": 167, "ωB97M-V_Gibbs_energy_at_1_bar_kJ_per_mol": {"298 K": 535, "500 K": 501, "700 K": 468}, "D3(BJ)_dispersion's_part_of_PBE0's_value_kJ_per_mol": 11.3}, "the_broken_bond_in_PBE0-D3(BJ)": {"ligand": "OH", "distances_Å": {"Si–O": 1.639}, "bond_order": 0.77, "relaxed_force_constant_N_per_m": 472, "ligand's_intrinsic_charge_e": -0.46, "ligand's_Bader_charge_e": -0.82, "electronic_energy_to_part_the_unrelaxed_fragments_kJ_per_mol": 568, "their_relaxation_afterwards_kJ_per_mol": {"the rest": -3, "the ligand": -1}}, "ceilings_on_the_rate": {"method": "A rough ceiling, as no path was searched: the equilibrium constant, times the rate at which the two products would rejoin if every collision of hard spheres 5 Å across did so, and at most kT/h. A barrier to rejoining, a change of spin or the need to line up makes the real rate lower, perhaps by powers of ten. It's the forward rate alone, in the high-pressure limit, so a small molecule at a reactor's pressure can be far slower, and a surface far faster. The rates aren't checked against measurements, and an error of 10 kJ/mol changes one 8-fold at 300 °C. The methods share their entropies, whose error can be tenfold too, and isn't in the spread.", "200 °C": {"log10_of_the_rate_per_s": {"ωB97M-V": -45.8, "PBE0-D3(BJ)": -42.2, "r²SCAN-D4": -42.0, "ωB97M(2)": -45.1}, "spread_across_methods_in_powers_of_ten": 3.8, "in_ωB97M-V": {"set_by": "the products' parting", "ΔH_kJ_per_mol": 584, "log10_of_the_prefactor_of_exp(−ΔH/RT)_per_s": 18.7}}, "300 °C": {"log10_of_the_rate_per_s": {"ωB97M-V": -34.6, "PBE0-D3(BJ)": -31.6, "r²SCAN-D4": -31.5, "ωB97M(2)": -34.0}, "spread_across_methods_in_powers_of_ten": 3.1, "in_ωB97M-V": {"set_by": "the products' parting", "ΔH_kJ_per_mol": 584, "log10_of_the_prefactor_of_exp(−ΔH/RT)_per_s": 18.6}}, "400 °C": {"log10_of_the_rate_per_s": {"ωB97M-V": -26.8, "PBE0-D3(BJ)": -24.2, "r²SCAN-D4": -24.1, "ωB97M(2)": -26.3}, "spread_across_methods_in_powers_of_ten": 2.7, "in_ωB97M-V": {"set_by": "the products' parting", "ΔH_kJ_per_mol": 584, "log10_of_the_prefactor_of_exp(−ΔH/RT)_per_s": 18.5}}}, "species": [{"species": "Si(OH)(OtBu)3", "name": "tris(tert-butoxy)(hydroxy)silane", "formula": "C12H28O4Si", "spin": "singlet", "starts_relaxed": {"by the learned potential": 48, "by DFT, until clearly higher": 2}, "in_PBE0-D3(BJ)": {"bonds_to_the_centre": [{"ligand": "OH", "count": 1, "distances_Å": {"Si–O": 1.639}, "bond_order": 0.77, "relaxed_force_constant_N_per_m": 472, "ligand's_intrinsic_charge_e": -0.46}, {"ligand": "OtBu", "count": 3, "distances_Å": {"Si–O": 1.623}, "bond_order": 0.78, "relaxed_force_constant_N_per_m": 485, "ligand's_intrinsic_charge_e": -0.44}], "angles_degrees": {"O–Si–O": [105, 107, 108, 114, 115]}, "centre's_charge_e": {"intrinsic": 1.78, "Bader": 3.28}, "dipole_moment_D": 0.44, "highest_filled_level_eV": -7.74, "orbital_gap_eV": 7.48, "zero_point_energy_kJ_per_mol": 1038.4, "entropy_at_298_K_J_per_mol_K": 638, "strongest_harmonic_infrared_bands_[cm⁻¹,km/mol]": [[884, 194], [1089, 345], [1099, 472], [1222, 333], [3138, 238]], "atoms_Å": "Si 0.000 0.000 0.000; O -0.247 -1.036 -1.246; H 0.139 -0.768 -2.079; C -2.953 2.568 -0.292; C -2.403 1.340 0.413; C -2.469 1.514 1.922; C -3.161 0.095 -0.022; O -1.028 1.255 0.025; H -3.999 2.730 -0.025; H -2.884 2.447 -1.374; H -2.381 3.453 -0.007; H -3.505 1.619 2.251; H -2.027 0.652 2.422; H -1.921 2.409 2.222; H -2.773 -0.791 0.482; H -4.219 0.194 0.228; H -3.070 -0.053 -1.098; C 0.235 -2.096 3.307; C 0.250 -2.118 1.788; C 1.658 -2.375 1.276; C -0.715 -3.166 1.257; O -0.213 -0.828 1.379; H 0.910 -1.325 3.682; H -0.771 -1.878 3.670; H 0.549 -3.060 3.711; H 2.345 -1.605 1.633; H 1.682 -2.378 0.185; H 2.014 -3.344 1.629; H -0.417 -4.164 1.586; H -0.734 -3.147 0.167; H -1.723 -2.971 1.627; C 1.768 2.973 -0.349; C 2.164 1.700 0.383; C 3.648 1.425 0.216; C 1.805 1.795 1.859; O 1.493 0.596 -0.231; H 2.018 2.889 -1.408; H 0.695 3.143 -0.259; H 2.298 3.833 0.064; H 3.894 1.320 -0.841; H 4.241 2.240 0.634; H 3.922 0.499 0.725; H 2.063 0.871 2.379; H 0.738 1.978 1.990; H 2.352 2.617 2.325"}}, {"species": "Si(OtBu)3", "name": "tris(tert-butoxo)silicon", "formula": "C12H27O3Si", "spin": "doublet", "⟨S²⟩_in_ωB97M-V": 0.751, "starts_relaxed": {"by the learned potential": 48, "by DFT, until clearly higher": 2}, "in_PBE0-D3(BJ)": {"bonds_to_the_centre": [{"ligand": "OtBu", "count": 3, "distances_Å": {"Si–O": 1.638}, "bond_order": 0.83, "relaxed_force_constant_N_per_m": 438, "ligand's_intrinsic_charge_e": -0.43}], "angles_degrees": {"O–Si–O": [108]}, "centre's_charge_e": {"intrinsic": 1.28, "Bader": 2.45}, "centre's_intrinsic_spin_population": 0.73, "dipole_moment_D": 0.25, "highest_filled_level_eV": -5.17, "orbital_gap_eV": 3.86, "zero_point_energy_kJ_per_mol": 996.8, "entropy_at_298_K_J_per_mol_K": 621, "strongest_harmonic_infrared_bands_[cm⁻¹,km/mol]": [[1045, 295], [1064, 716], [1217, 405], [1391, 135], [3136, 258]], "atoms_Å": "Si 0.000 0.000 0.000; C -3.414 0.674 0.333; C -2.234 1.633 0.349; C -2.590 2.938 -0.341; C -1.772 1.894 1.775; O -1.178 1.056 -0.425; H -3.724 0.479 -0.694; H -3.137 -0.273 0.796; H -4.261 1.099 0.877; H -1.732 3.612 -0.343; H -2.882 2.749 -1.375; H -3.419 3.432 0.169; H -1.514 0.959 2.276; H -2.567 2.377 2.348; H -0.897 2.547 1.782; C 1.934 1.484 -1.984; C 1.288 0.194 -2.467; C 2.330 -0.723 -3.083; C 0.173 0.489 -3.457; O 0.730 -0.531 -1.367; H 2.704 1.273 -1.240; H 2.399 2.011 -2.821; H 1.189 2.147 -1.539; H 3.115 -0.946 -2.360; H 2.785 -0.257 -3.959; H 1.868 -1.663 -3.391; H 0.567 1.004 -4.336; H -0.296 -0.442 -3.781; H -0.589 1.115 -2.993; C 1.288 -2.421 1.537; C -0.164 -2.557 1.102; C -1.018 -3.056 2.254; C -0.281 -3.483 -0.098; O -0.702 -1.282 0.738; H 1.680 -3.389 1.856; H 1.907 -2.062 0.711; H 1.375 -1.721 2.369; H -2.064 -3.114 1.949; H -0.944 -2.375 3.104; H -0.695 -4.048 2.574; H -1.323 -3.558 -0.413; H 0.304 -3.096 -0.932; H 0.079 -4.483 0.152"}}, {"species": "OH", "name": "hydroxyl radical", "formula": "HO", "smiles": "[OH]", "spin": "doublet", "⟨S²⟩_in_ωB97M-V": 0.753}], "run_times": ["search over shapes, conformers and spins, with the learned potential OrbMol-v2, 3 runs (2 to 45 atoms): 14 to 349 s each on 4 vCPUs (AMD EPYC, Intel Xeon).", "PBE0-D3(BJ) relaxations and vibrations, in the DFT code, 2 runs (43 to 45 atoms): 445 to 613 s each on 16 vCPUs (AMD EPYC).", "single points in four functionals, with PBE0's charges and bond orders, in the DFT code, 2 runs (43 to 45 atoms): 264 to 304 s each on 16 vCPUs (AMD EPYC).", "PBE0-D3(BJ) relaxations and vibrations, in the DFT code (2 atoms): 5 s on 4 vCPUs (AMD EPYC).", "single points in four functionals, with PBE0's charges and bond orders, in the DFT code (2 atoms): 8 s on 4 vCPUs (AMD EPYC).", "PBE0-D3(BJ) single points of the two unrelaxed fragments, in the DFT code (43 atoms): 16 s on 16 vCPUs (AMD EPYC)."]}